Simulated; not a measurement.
{"step": "NH3* + Cl* → NH2* + HCl*", "covered_by": "Cl*, 8 in the cell, or 7.8 a nm²", "face": "Ir(111)", "about": "Part of a network of reactions for the thermal atomic layer deposition of Ir on itself. The slab was cut from the crystal at rev-vdW-DF2's lattice (a = 3.859 Å), and is 11.1 Å thick, with its lowest 67% of atoms held. In rev-vdW-DF2's tests of this slab with Cl, CO and an adatom, a finer k-mesh than the energies' moved an energy of adsorption by up to 0.02 eV (1.0%), a wider cell (where the site was the same) by 0.05 eV (2.3%), and more held layers by 0.06 eV (2.9%), where the percentages are of those energies' mean size.", "method": "Plane-wave PAW DFT in our DFT code. rev-vdW-DF2 made the structures and vibrations, from starts that learned potentials proposed, and r²SCAN+rVV10, optB88-vdW and RPBE are single points on those structures. optB88-vdW is close kin to rev-vdW-DF2, so their agreement shows little. RPBE has no dispersion, so it binds large fragments too weakly, to the slab and to each other. A star marks what is adsorbed. Energies are electronic, with no zero-point energy unless they say so. PET-MAD ran with D3 dispersion. The slab is Ir96, with its lowest 64 atoms held, in a cell of 1.03 nm² by 30 Å, with a dipole correction. Its k-mesh is 2×2 shifted for structures and 3×3 shifted for energies, which are extrapolated from a Gaussian smearing of 0.2 eV. Each energy had a search for lower electronic states. rev-vdW-DF2's also tested for a magnet, and the other methods have spin only where it found one. In a bond or a structure the slab's atoms are marked (s) and the layer's (l), and z is from the slab's highest atom under the layer alone. Atoms count as bonded within 1.22 times the sum of their covalent radii plus 0.1 Å, and hollows of different stacking aren't told apart. Wavenumbers are with the slab held still, so by the reduced mass the stretch of a bond to one of its atoms is too low, by up to about half where that atom is much the lighter. The layer is held still too, so the stretch of a heavy atom's bond to one of its light atoms can be several times too low. The layer's copies are spectators, and whatever the equation names is added to them. Every structure has that same count, which stay whole on the slab but are arranged anew, and its energy is taken against the layer alone, as its own search arranged it, which needn't be the lowest way. What is added can squeeze the spectators into the rest of a small cell, which can cost more than on a wide face at this coverage. Only a metal atom that is added, bare or in a complex, may bond to spectators, and not if one of its ligands is their like. Any other bond to one counts as another species, and so as another step. Whether such a layer would form, or last at a process's temperature, isn't tested here. Each reactant and product is at its lowest found, in a cell of its own with the whole layer.", "the_layer_alone_in_rev-vdW-DF2": {"copies_by_their_bonds": {"Cl to 1 Ir": 4, "Cl to 3 Ir": 4}}, "search": "The learned potential PET-MAD began 18 scans and 40 guesses with the bonds half made, tried tops in 112 further arrangements of the spectators, and refined the lowest. DFT tried 2 of its lowest paths, and a lower one may exist. Moves between sites, of the spectators too, are taken to be faster than the step.", "known_errors": ["Against 15 barriers of small molecules on Ru, Rh, Ir and NiAl, derived from measurements (three are those of functionals that match molecular beams, one of them RPBE), the mean absolute error was 0.41 eV (46% of the mean size) in rev-vdW-DF2, 0.50 (55%) in r²SCAN+rVV10, 0.35 (39%) in optB88-vdW and 0.16 (18%) in RPBE. On average rev-vdW-DF2 put the 7 from the gas 0.56 eV (77%) too low, the 5 splittings on the surface 0.29 eV (31%) too low and the 3 recombinations 0.28 eV (22%) too high. In rev-vdW-DF2, 29 differences between them of over 0.2 eV (0.87 on average) were 58% off, and 86% had the right sign. So rev-vdW-DF2 missed our pass mark (0.2 eV and 25%, with differences under 50% off and 85% right in sign). RPBE met it. Trends between faces are barely tested. No measured case had a halogen, a precursor or a large ligand, or was on Mo or a silicide.", "That check is of clean faces. Among spectators only two values were checked, water's binding among O on Ru and CO's barrier to burning among O on Rh (with 0.44 of a layer, against the measured 0.5), and the mean absolute error was 0.18 eV (20% of the mean size) in rev-vdW-DF2, 0.33 (37%) in r²SCAN+rVV10, 0.18 (21%) in optB88-vdW and 0.27 (30%) in RPBE. These are too few for a pass.", "A lower arrangement may exist. A fragment that is no step's reactant has seldom had such a start.", "Of 161 random states and tops on covered faces, a search twice as long from another seed found one lower by over 0.1 eV for 29 (18%), by 1.12 eV at most, and only a higher one for 25. It found one for 1 of the 2 that had none.", "In 14 random cases with no spin in the narrower cells, VASP's r²SCAN+rVV10 gave the saddles' heights over their two ends within 0.008 eV of this program's on average (1.0% of their mean size), and 0.04 eV at worst."], "outcome": "The top is a saddle that was converged on DFT's forces, with a negative curvature along its mode. DFT relaxations from its two sides gave the structures before and after it. Those could stop at 0.05 eV/Å, so either may be a shelf and no true minimum.", "top_above_the_reactants_eV": {"covered": {"rev-vdW-DF2": 1.78, "r²SCAN+rVV10": 1.98, "optB88-vdW": 1.76, "RPBE": 1.26, "range": "0.72 eV, 42% of their mean size (0.22 eV without RPBE)"}, "clean": {"rev-vdW-DF2": 1.89, "r²SCAN+rVV10": 2.02, "optB88-vdW": 1.86, "RPBE": 1.86}}, "top_above_the_products_eV": {"covered": {"rev-vdW-DF2": 0.34, "r²SCAN+rVV10": 0.4, "optB88-vdW": 0.29, "RPBE": 0.29, "range": "0.11 eV, 33% of their mean size (0.11 eV without RPBE)"}, "clean": {"rev-vdW-DF2": 0.41, "r²SCAN+rVV10": 0.42, "optB88-vdW": 0.42, "RPBE": 0.47}}, "reaction_energy_eV": {"covered": {"rev-vdW-DF2": 1.44, "r²SCAN+rVV10": 1.59, "optB88-vdW": 1.47, "RPBE": 0.98, "range": "0.61 eV, 45% of their mean size (0.15 eV without RPBE)", "signs": "agree"}, "clean": {"rev-vdW-DF2": 1.48, "r²SCAN+rVV10": 1.61, "optB88-vdW": 1.44, "RPBE": 1.4}}, "rise_of_the_top_from_the_clean_face_eV": {"rev-vdW-DF2": 0.51, "r²SCAN+rVV10": 0.69, "optB88-vdW": 0.37, "RPBE": 0.32, "range": "0.37 eV, 78% of their mean size (0.32 eV without RPBE)", "signs": "agree"}, "rates": {"about": "By transition-state theory, at kT/h over the highest in free energy of the top and the two sides, with no tunnelling, diffusion or count of equivalent paths. Where two fragments meet, a constant is per site, and is to be multiplied by both coverages. The adsorbate's atoms vibrate harmonically on a rigid slab, with imaginary modes and those under 50 cm⁻¹ raised to that, which understates the entropy of what is loosely bound. They leave out the layer's own vibrations and the entropy of its arrangements.", "°C": [200, 300, 400], "forward": {"rev-vdW-DF2_zero_point_change_to_the_top_eV": -0.21, "rev-vdW-DF2_prefactor_over_the_top_at_300_°C_per_s": "5.9e+14", "log10_rate_constant_per_s": {"rev-vdW-DF2": [-2.1, 1.0, 3.2], "r²SCAN+rVV10": [-4.3, -0.8, 1.6], "optB88-vdW": [-2.0, 1.1, 3.3], "RPBE": [3.4, 5.5, 7.0], "range": [7.7, 6.3, 5.4], "range_without_RPBE": [2.3, 1.9, 1.7]}}, "backward": {"rev-vdW-DF2_zero_point_change_to_the_top_eV": -0.08, "rev-vdW-DF2_prefactor_over_the_top_at_300_°C_per_s": "5.1e+13", "log10_rate_constant_per_s": {"rev-vdW-DF2": [10.8, 11.4, 11.8], "r²SCAN+rVV10": [10.2, 10.9, 11.4], "optB88-vdW": [11.3, 11.8, 12.2], "RPBE": [11.4, 11.9, 12.2], "range": [1.2, 1.0, 0.8], "range_without_RPBE": [1.1, 0.9, 0.8]}}}, "in_rev-vdW-DF2": {"apart": {"NH3*": "N to 1 Ir", "Cl*": "Cl to 2 Ir", "HCl*": "it lies clear of the slab", "NH2*": "N to 2 Ir"}, "along_the_path": {"before": {"eV_against_the_top_on_the_structures_mesh": -0.57, "parting_N1–H2_Å": 1.06, "forming_H2–Cl5_Å": 2.03, "bonded": "N to 1 Ir"}, "top": {"eV_against_the_top_on_the_structures_mesh": 0.0, "parting_N1–H2_Å": 2.52, "forming_H2–Cl5_Å": 1.3, "bonded": "N to 1 Ir"}, "after": {"eV_against_the_top_on_the_structures_mesh": -0.03, "parting_N1–H2_Å": 3.35, "forming_H2–Cl5_Å": 1.3, "bonded": "N to 1 Ir"}}, "at_the_top": {"bonds_to_the_slab_Å": {"N1–Ir(s)": [1.91]}, "own_bonds_Å": {"N1–H3": 1.03, "N1–H4": 1.03, "H2–Cl5": 1.3}, "bader_charge_e": -0.11, "bader_charges_e": {"N1": -0.94, "H2": 0.28, "H3": 0.41, "H4": 0.42, "Cl5": -0.28}, "work_function_eV": {"the_layer_alone": 6.01, "with_it": 6.02}, "wavenumbers_cm-1": "213i 26 40 57 153 202 244 347 573 659 863 1467 2770 3221 3359", "to_the_nearest_spectators_Å": ["H4–Cl(l) 2.28", "H3–Cl(l) 2.31", "H2–Cl(l) 2.70"], "structure_Å": "N1 0.00 0.00 2.01; H2 -1.47 1.32 3.56; H3 0.83 0.33 2.51; H4 -0.57 -0.68 2.53; Cl5 -1.77 0.97 4.77; Ir(s) -0.01 -0.04 0.10; Cl(l) -1.72 -2.64 2.31; Cl(l) 3.13 0.18 2.31; Cl(l) -2.01 3.47 2.01"}}, "notes": ["HCl* is bound differently on the clean face (Cl to 1 Ir), so the two faces' values are of unlike states."], "run_times": ["a search for a fragment's layers with the learned potential PET-MAD (112 atoms): 2,053 s on 16 vCPUs (AMD EPYC).", "anneals by molecular dynamics, and relaxations with a learned potential, and not DFT (104 atoms): 101 s on one shared H100.", "relaxations with a learned potential, and not DFT (104 atoms): 1 s on one shared H100.", "rev-vdW-DF2 relaxation of a slab in our DFT code, 5 runs (104 atoms): 65 to 140 s each on 16 vCPUs (AMD EPYC).", "rev-vdW-DF2 single point on a slab in our DFT code, with a search for lower electronic states, 4 runs (104 to 109 atoms): 75 to 780 s each on 16 vCPUs (AMD EPYC).", "a search for a fragment's poses with the learned potential PET-MAD (100 atoms): 77 s on 16 vCPUs (AMD EPYC).", "a search for a step's saddles with the learned potential PET-MAD, 2 runs (101 to 109 atoms): 1,965 to 2,524 s each on 16 vCPUs (AMD EPYC, Intel Xeon).", "a search for a fragment's poses among spectators with the learned potential PET-MAD (108 atoms): 562 s on 16 vCPUs (Intel Xeon).", "rev-vdW-DF2 search for a saddle and its ends in our DFT code, with the learned potential PET-MAD choosing the steps (109 atoms): 1,269 s on 16 vCPUs (AMD EPYC).", "r²SCAN+rVV10 single point on a slab in our DFT code, with a search for lower electronic states, 2 runs (104 to 109 atoms): 359 to 457 s each on 16 vCPUs (AMD EPYC).", "optB88-vdW single point on a slab in our DFT code, with a search for lower electronic states, 2 runs (104 to 109 atoms): 88 to 101 s each on 16 vCPUs (AMD EPYC).", "RPBE single point on a slab in our DFT code, with a search for lower electronic states, 2 runs (104 to 109 atoms): 64 to 66 s each on 16 vCPUs (AMD EPYC).", "rev-vdW-DF2 force constants of an adsorbate by finite differences in our DFT code (109 atoms): 970 s on 16 vCPUs (Intel Xeon)."]}